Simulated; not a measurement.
{"formula": "NaCuPuS3", "space_group": "Cmcm", "property": "relaxed structure and formation energy", "method": {"name": "r²SCAN", "program": "dft", "known_error": "On compounds of Pa to Cm in our tests, with or without rVV10, it missed over 50 measured formation enthalpies by 0.07 to 0.08 eV per atom and 147 volumes by 2.2% on average."}, "notes": ["A learned potential took the relaxation's first steps, and DFT finished it. No distortion of lower symmetry was looked for, except any that an order of spins or orbitals brings, so the crystal may be unstable against one.", "The values with spin–orbit coupling rest on a further run, with no atom moved and the spins started along c. All the others leave it out. With Pa to Cm we haven't tested the coupling's effect on the formation energy against measurement, and it can differ much between functionals and between programs.", "The hull is built from a list of measured and predicted phases of these elements, in the same method. Most of those were relaxed by a learned potential and then loosely by DFT, which in a few left the potential's cell as it was.", "In our tests the cohesive energies of 22 transition metals missed by 0.4 eV per atom on average, and a compound carries its elements' errors in proportion.", "In our tests the cohesive energies of Th to Cm missed by up to 1 eV per atom.", "The density takes Pu's mass number as 244.", "A label such as S1 counts that element's sites, in the structure's order.", "The formation energy is relative to bcc Na, fcc Cu, distorted δ-Pu (not its usual form, antiferromagnetic in r²SCAN, unlike the real metal) and orthorhombic S₈.", "Our list of phases has no other structure of this formula, so none was compared.", "A partly filled 5f shell has several states in r²SCAN, and a calculation can end in one that is up to 0.1 eV per atom above the lowest, with another gap and another ranking of the magnetic orders.", "The moments on plutonium are the spins alone, without the orbital moment, which opposes the spin and is usually as large or larger. The real moments on plutonium, and their order, may be quite different, or they may vanish. With five 5f electrons plutonium's real moment is about 1 μB at most, and with six it is zero, so a larger spin here doesn't mean a larger real moment.", "Plutonium has no stable isotope, so this crystal is radioactive.", "r²SCAN can choose the wrong magnetic order, or give one to a crystal that really has none."], "caution": "Some of these results are doubtful; see the notes after them.", "values": {"formation_energy_eV_per_atom": -1.418, "energy_above_hull_meV_per_atom": 0, "cohesive_energy_eV_per_atom": 4.26, "band_gap_eV": 0.2, "gap_is_direct": false, "least_direct_gap_eV": 0.46, "density_g_per_cm3": 5.49, "volume_Å3_per_atom": 21.5, "magnetic_order": "ferromagnetic", "kind_of_order_is_decided_in_this_method": false, "net_moment_μB_per_formula_unit": 4.0, "formation_energy_with_spin_orbit_eV_per_atom": -1.426, "band_gap_with_spin_orbit_eV": 0.14, "dimensions_of_bonding": 3, "is_polar": false, "nearest_neighbours_Å": {"Cu–S": 2.27, "Pu–S": 2.69, "Na–S": 2.96}, "neighbours": {"Na": "6 S (2 at 2.96 and 4 at 3.09 Å) [NaS₆ trigonal prism; 2 more S at 3.62 Å]", "Cu": "4 S (2 at 2.27 and 2 at 2.37 Å) and 4 Pu at 3.27 Å [CuS₄ tetrahedron]", "Pu": "6 S (4 at 2.69 and 2 at 2.75 Å) and 4 Cu at 3.27 Å [PuS₆ octahedron, angles 86 to 94°]", "S1": "2 Cu at 2.37 Å (112° apart), 2 Pu at 2.75 Å and 2 Na at 2.96 Å", "S2": "1 Cu at 2.27 Å, 2 Pu at 2.69 Å and 2 Na at 3.09 Å"}, "shortest_distances_of_other_pairs_Å": {"Na–Cu": 3.44, "Na–Na": 3.94, "Cu–Cu": 3.94, "Pu–Pu": 3.94}, "lowest_mixture_of_other_formulas": [{"formula": "NaPuS2", "space_group": "R-3m", "share_of_atoms": 0.667, "formation_energy_eV_per_atom": -1.938, "structure_is_by_analogy": true}, {"formula": "CuS", "space_group": "R-3m", "share_of_atoms": 0.333, "formation_energy_eV_per_atom": -0.293, "structure_is_from": "our own calculations"}], "energy_above_that_mixture_meV_per_atom": -28}, "structure": {"cell": {"a": 3.936, "b": 12.702, "c": 10.323}, "sites": [["Na", "4c", 0, 0.2509, 0.25], ["Cu", "4c", 0, 0.5289, 0.25], ["Pu", "4a", 0, 0, 0], ["S", "4c", 0, 0.9253, 0.25], ["S", "8f", 0, 0.3676, 0.5704]], "relaxed_in": "r²SCAN", "before_relaxation": {"source": "a calculated one from the Alexandria database", "space_group": "Cmcm", "cell": {"a": 3.926, "b": 12.844, "c": 10.246}, "sites": [["Na", "4c", 0, 0.2504, 0.25], ["Cu", "4c", 0, 0.5292, 0.25], ["Pu", "4a", 0, 0, 0], ["S", "4c", 0, 0.9258, 0.25], ["S", "8f", 0, 0.3683, 0.5683]]}}, "notes_on_the_results": {"notes": ["Through its 6 S, Na shares faces with 2 Na, edges with 3 Cu and 2 Pu, and corners with 2 Cu and 8 Pu. Through its 4 S, Cu shares edges with 3 Na and 4 Pu, and corners with 2 Na and 2 Cu (Cu–S–Cu 112°). Through its 6 S, Pu shares edges with 2 Na, 4 Cu and 2 Pu, and corners with 8 Na and 2 Pu (Pu–S–Pu 140°).", "The CuS in the mixture lies 8 meV per atom below a measured form, which is in space group P6_3/mmc (COD 9009723).", "The relaxed crystal is itself among the listed phases, one from OQMD.", "The magnetic order is undecided, since the lowest states are too close to rank with confidence.", "The band gap is indirect, from Γ to the zone-boundary point k = (0.5, 0.5, 0). Both edges of the gap belong to the majority spin. The least direct gap within one spin lies at Γ. r²SCAN puts the filled 5f levels of plutonium too high and the empty ones too low, so the real gap may be much wider than r²SCAN's. Here k is in the reciprocal axes of the conventional cell.", "Spin–orbit coupling changes the gap by at most a third, and on average narrows the direct gaps by under a third of the least one, so the bands are taken not to be inverted by it."]}, "run_times": {"relaxation_and_ground_state": ["The learned potential PET-OMat, first guess at the structure, which DFT may not use (12 atoms): 7 s on 4 vCPUs (AMD EPYC).", "r²SCAN single point, 5 runs (12 atoms, spin-polarised): from 75 s (48 k-points) to 1.9 min (80 k-points, light settings) on 4 vCPUs (Intel Xeon), summing to 8.4 min.", "r²SCAN single point, 11 runs (spin-polarised): from 43 s (24 atoms, 48 k-points, light settings) to 92 s (24 atoms, 90 k-points) on 16 vCPUs, summing to 12 min.", "r²SCAN relaxation (12 atoms, 80 k-points, spin-polarised, 6 steps): 1.9 min on 16 vCPUs (Intel Xeon).", "r²SCAN single point with band energies, 2 runs (12 atoms, 180 k-points, spin-polarised): 28 s (bands at 100 k-points) and 40 s (bands at 28 k-points) on 16 vCPUs.", "r²SCAN single point with band energies (12 atoms, 81 k-points, bands at 13 k-points, spin-polarised): 98 s on 4 vCPUs (Intel Xeon).", "r²SCAN+SOC single point with band energies, 2 runs (12 atoms, 81 k-points): 98 s (bands at 13 k-points) and 9.5 min (with a search for the band edges over many further k-points) on 16 vCPUs.", "Together these used 7.7 vCPU-hours."]}}